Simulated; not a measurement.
{"property": "formation energy and charge levels of a defect in a 2D semiconductor or insulator", "host": "monolayer h-BN (honeycomb)", "formula": "BN", "defect": "O on a site of B beside an adatom of H", "symbol": "O_B–H_ad", "series": ["Atoms on a site of B, beside an adatom of H, in monolayer h-BN, with what is put in changing", "Monolayers with O on the site of a cation beside H as an adatom, with the host changing"], "method": "Plane-wave PAW DFT in our DFT code, on a free-standing monolayer that repeats only in its plane, with no symmetry and no vibrations. r²SCAN+rVV10 made 104 rough relaxations in a cell of 50 sites at one k-point, from different sites, remade bonds, random moves and net spins, and from the lowest neutral shapes among 120 relaxations in the learned potential PET-MAD and in another. r²SCAN+rVV10 relaxed the lowest few at each charge in the main cell of 162 sites at Γ, and HSE06, which has no dispersion here, relaxed the lowest few of those, and each charge's shape at the next. r²SCAN+rVV10 also tried HSE06's lowest. rev-vdW-DF2 relaxed only r²SCAN+rVV10's lowest, or failing that HSE06's. Each of these three functionals has its own lattice, which is held. Forces were brought under 0.025 eV/Å. The charges from −2 to +2 were tried. The screened hybrid is a single point on HSE06's structure. It is r²SCAN with a share of exact exchange that follows the sheet's calculated screening, from 18% at short range to 100% at long range. Spin–orbit coupling is only in the values that name it, which are single points with any moment along the normal. Each listed charge's lowest state in the main cell was tested by our DFT code's search for lower electronic states. A charged cell is corrected to a lone defect by our own form of the dielectric-slab correction (after Komsa and others, Phys. Rev. X 4, 031044), with r²SCAN+rVV10's static polarisabilities and the far atoms' potentials.", "lab_check_and_known_error": "This kind missed its lab check for levels, sites and ionisation energies, and passed it for the type of doping. The levels were measured by tunnelling in Mo and W dichalcogenides on substrates, while these sheets are free, and are themselves uncertain by 0.1 to 0.35 eV. With spin–orbit shifts added, HSE06's one-electron levels missed 21 measured depths by 0.30 eV on average (14% of the gap, against a mark of 10%), mostly by being shallower, and ordered 87% of clearly different pairs rightly. Its charge transition levels missed 12 by 0.29 eV (15%), the screened hybrid's by 0.27 (14%), and both ordered only 55% rightly. HSE06 had the measured type of doping in 24 of 26 cases, and the site, shape or spin in 10 of 14, some of them measured on thicker crystals, and two hosts' ionisation energies missed by 3% on average. Before doubtful measurements were set aside those were 25 of 29, 10 of 15 and, for three hosts, 6%. No formation energy was checked against a measurement. In r²SCAN+rVV10, and mostly in Mo and W dichalcogenides, a cell about twice as large moved formation energies and levels by 0.02 eV on average (under 1% of the mean energy or gap), though a shallow carrier's can move by 0.2. In that functional VASP repeated 49 formation energies to 0.02 eV on average (0.7% of their mean size), and 99 levels to under 0.01 eV (0.3% of the gap). In 59 cases from across this kind, a search with three times the starts found an HSE06 state that was over 0.1 eV lower (4% of a typical gap) at 10 of 195 charges, by up to 0.85 eV, though at none in a Mo or W dichalcogenide.", "definitions": "A defect counts as named while its guests stay near their sites and no other atom leaves its own by most of a bond. Other defects of the same atoms, such as swaps, weren't searched in full. Charge transition levels are thermodynamic, between the lowest shapes and spins found at each charge, and include the weakly screened energy of charging a sheet in vacuum. Of the band gaps, only the screened hybrid's and G₀W₀'s have that energy too, so a level just beyond another method's edge (a negative depth) can be inside a free sheet's gap. The screened hybrid's depths can be a few tenths of an eV too large, as its gap is mostly wider than G₀W₀'s and lacks spin–orbit coupling. A substrate or a dielectric would narrow the gap, and make donors and acceptors shallower. A carrier spreads over the cell if its mean weight on the outer half of the atoms is over 60% of that on all. A charge that is only such a carrier isn't counted, and a method that doesn't hold a charge has no value for its levels. A defect that is positive at mid-gap acts as a donor, and one that is negative as an acceptor, while a neutral one may still be a deep trap. There two charges are given where a level lies within 0.1 eV, and a neutral defect's spread carrier counts as given up. The screening length is 2π times the in-plane polarisability. One-electron levels are Kohn–Sham eigenvalues above that method's valence band, aligned by the far atoms with no charge correction. They're among the ten bands on either side of the last filled one, less those that spread over the cell. Without spin or spin–orbit coupling each holds two electrons. HSE06's solid reservoirs have r²SCAN+rVV10's cells, which are scaled to its own minimum unless they hold layers, chains or molecules. In a limit that is rich in one of the host's elements, the monolayer sets the other's, and no further compound is considered. A method in which the monolayer is unstable against its elements has no such limits. Heights count from the bent sheet, and nearest atoms are in Å from the defect's middle, with z along the normal. Moments are Hirshfeld's. A small v is a vacancy.", "notes": ["The bottom of this sheet's conduction band is a weakly bound state near the vacuum level, so depths from it are less sure.", "In HSE06 and r²SCAN+rVV10 neutral O_B–H_ad is metastable, since the same atoms are lower as another defect, which is described at the end. No barrier between them was calculated, and no other neutral value is of that form.", "O_B–H_ad(+1) bends or strains the whole cell, so its energy depends on the cell's size.", "O_B–H_ad(-1) bends or strains the whole cell, so its energy depends on the cell's size.", "O_B–H_ad(-2) bends or strains the whole cell, so its energy depends on the cell's size.", "At the charge +2, HSE06 didn't hold a further hole at the defect."], "host_values": {"lattice_constants_Å": {"HSE06": [2.495], "r²SCAN+rVV10": [2.499], "rev-vdW-DF2": [2.509]}, "bonds_in_HSE06_Å": {"B–N": [1.44]}, "band_gap_eV": {"HSE06": 5.67, "screened hybrid": 7.72, "r²SCAN+rVV10": 5.21, "rev-vdW-DF2": 4.36, "r²SCAN+rVV10 with spin–orbit coupling": 5.21, "G₀W₀ from r²SCAN, on HSE06's structure": 7.34}, "valence_band_from_the_vacuum_eV": {"HSE06": -6.57, "screened hybrid": -7.85, "r²SCAN+rVV10": -6.04, "rev-vdW-DF2": -5.97, "r²SCAN+rVV10 with spin–orbit coupling": -6.04}, "static_screening_length_in_r²SCAN+rVV10_Å": 8.6, "formation_energy_eV_per_formula_unit": {"HSE06": -2.67, "r²SCAN+rVV10": -2.69, "rev-vdW-DF2": -2.55}}, "formation_energy_when_neutral_eV": {"caution": "Some of these results are doubtful; see the notes after them.", "from O₂ gas, H₂ gas and α-B": {"HSE06": 5.46, "r²SCAN+rVV10": 5.31, "rev-vdW-DF2": 5.03}, "on the two limits": "They are lower bounds, since a guest's own compounds with the host's elements may form first, which can raise them by several eV.", "B-rich, with O from O₂ gas and H from H₂ gas": {"HSE06": 5.46, "r²SCAN+rVV10": 5.31, "rev-vdW-DF2": 5.03}, "N-rich, with O from O₂ gas and H from H₂ gas": {"HSE06": 2.79, "r²SCAN+rVV10": 2.62, "rev-vdW-DF2": 2.48}, "notes_on_the_results": {"caution": ["At the charge 0 the same atoms were 0.9 eV lower as another defect, in HSE06, which isn't counted. The defect bends or strains the whole cell, so its energies depend on the cell's size, and a substrate would change them."]}}, "energy_to_part_it_into_its_two_neutral_defects_eV": {"HSE06": 4.83, "r²SCAN+rVV10": 4.7, "rev-vdW-DF2": 4.77}, "charge_with_the_Fermi_level_at_mid_gap": {"HSE06": "0", "screened hybrid": "0", "r²SCAN+rVV10": "0", "rev-vdW-DF2": "0"}, "charges_stable_within_the_gap": {"HSE06": [0, -1], "screened hybrid": [1, 0, -1]}, "charge_transition_levels": [{"transition": "(+1/0)", "caution": "Some of these results are doubtful; see the notes after them.", "from_the_vacuum_eV": {"HSE06": -6.88, "screened hybrid": -7.03, "r²SCAN+rVV10": -6.56, "rev-vdW-DF2": -6.52, "r²SCAN+rVV10 with spin–orbit coupling": -6.56}, "above_the_valence_band_eV": {"HSE06": -0.31, "screened hybrid": 0.82, "r²SCAN+rVV10": -0.52, "rev-vdW-DF2": -0.55, "r²SCAN+rVV10 with spin–orbit coupling": -0.52}, "below_the_conduction_band_eV": {"HSE06": 5.98, "screened hybrid": 6.9, "r²SCAN+rVV10": 5.73, "rev-vdW-DF2": 4.91, "r²SCAN+rVV10 with spin–orbit coupling": 5.73}, "notes_on_the_results": {"caution": ["At the charge 0 the same atoms were 0.9 eV lower as another defect, in HSE06, which isn't counted."]}}, {"transition": "(0/-1)", "caution": "Some of these results are doubtful; see the notes after them.", "from_the_vacuum_eV": {"HSE06": -2.48, "screened hybrid": -2.63, "r²SCAN+rVV10": -2.57, "rev-vdW-DF2": -2.69, "r²SCAN+rVV10 with spin–orbit coupling": -2.57}, "above_the_valence_band_eV": {"HSE06": 4.08, "screened hybrid": 5.22, "r²SCAN+rVV10": 3.47, "rev-vdW-DF2": 3.28, "r²SCAN+rVV10 with spin–orbit coupling": 3.47}, "below_the_conduction_band_eV": {"HSE06": 1.58, "screened hybrid": 2.5, "r²SCAN+rVV10": 1.74, "rev-vdW-DF2": 1.08, "r²SCAN+rVV10 with spin–orbit coupling": 1.74}, "notes_on_the_results": {"caution": ["At the charge 0 the same atoms were 0.9 eV lower as another defect, in HSE06, which isn't counted."]}}, {"transition": "(-1/-2)", "caution": "Some of these results are doubtful; see the notes after them.", "from_the_vacuum_eV": {"HSE06": -0.04, "screened hybrid": 0.01, "r²SCAN+rVV10": -0.17, "rev-vdW-DF2": -0.61, "r²SCAN+rVV10 with spin–orbit coupling": -0.17}, "above_the_valence_band_eV": {"HSE06": 6.52, "screened hybrid": 7.86, "r²SCAN+rVV10": 5.88, "rev-vdW-DF2": 5.36, "r²SCAN+rVV10 with spin–orbit coupling": 5.88}, "below_the_conduction_band_eV": {"HSE06": -0.86, "screened hybrid": -0.14, "r²SCAN+rVV10": -0.67, "rev-vdW-DF2": -1.0, "r²SCAN+rVV10 with spin–orbit coupling": -0.67}, "notes_on_the_results": {"caution": ["In r²SCAN+rVV10, rev-vdW-DF2 and r²SCAN+rVV10 with spin–orbit coupling electrons reach far into the cell's vacuum, so that state may not be bound."]}}], "agreement_of_the_methods": "HSE06, r²SCAN+rVV10 and rev-vdW-DF2 agree on the sign of the formation energy from the elements, and span 0.43 eV, or 8% of the largest. HSE06, screened hybrid, r²SCAN+rVV10 and rev-vdW-DF2 agree on its charge at mid-gap. From the vacuum, the 4 functionals' (+1/0) levels span 0.51 eV, or 9% of HSE06's gap. From the vacuum, the 4 functionals' (0/-1) levels span 0.21 eV, or 4% of HSE06's gap. From the vacuum, the 4 functionals' (-1/-2) levels span 0.62 eV, or 11% of HSE06's gap.", "states": [{"charge": 1, "method": "HSE06", "net_spin_μB": 1, "structure": "One O lies 0.59 Å along the normal and 0.16 Å sideways from a site of B, with 2 N at 1.37 Å. From it, that site's other neighbours are 1 N at 2.46 Å. One H lies 1.13 Å along the normal and 0.76 Å sideways from a site of B, with 1 N at 1.00 Å. The sheet bends by 0.7 Å across the cell. The O and the H are 2.17 Å apart.", "largest_moments_μB": ["O 0.32", "N 0.21", "N 0.21", "N 0.06"], "Bader_charges_e": ["O -0.30", "H +0.38"], "one_electron_levels_in_the_gap_eV": {"HSE06": ["5.24: up, empty, 42% on N, 39% on B, 17% on O", "5.38: up, empty, 74% on B, 25% on N", "5.54 (×2): up, empty, 60% on B, 32% on N, 6% on H", "0.59: down, empty, 57% on N, 29% on O, 14% on B", "5.39 (×2): down, empty, 59% on B, 32% on N, 6% on O", "5.59 (×2): down, empty, 61% on B, 32% on N"], "r²SCAN+rVV10 with spin–orbit coupling": ["0.05: empty", "4.38: empty", "4.54: empty", "4.97 (×2): empty", "5.08 (×2): empty"]}, "charge_correction_eV": 0.88, "nearest_atoms": ["O 0.00 -0.46 0.45", "H 0.00 0.46 -1.51", "N 0.00 1.40 -1.16", "N 1.19 -1.09 0.19", "N -1.19 -1.09 0.19", "B -1.23 1.95 -0.65", "B 1.23 1.95 -0.65", "B 1.23 -2.55 0.20", "B -1.23 -2.55 0.20", "B 2.44 -0.25 -0.06", "B -2.44 -0.25 -0.06", "N 2.42 1.14 -0.35", "N -2.42 1.14 -0.35", "N 0.00 -3.24 0.26"]}, {"charge": 0, "method": "HSE06", "net_spin_μB": 0, "structure": "One O lies 0.84 Å along the normal and 0.23 Å sideways from a site of B, with 2 N at 1.43 Å. From it, that site's other neighbours are 1 N at 2.58 Å. One H lies 0.90 Å along the normal and 0.66 Å sideways from a site of B, with 1 N at 1.00 Å. The sheet bends by 0.7 Å across the cell. The O and the H are 2.15 Å apart.", "Bader_charges_e": ["O -0.39", "H +0.40"], "one_electron_levels_in_the_gap_eV": {"HSE06": ["0.19: filled, 64% on N, 23% on O, 12% on B"], "r²SCAN+rVV10 with spin–orbit coupling": ["0.30 (×2): filled", "4.99 (×2): empty"]}, "nearest_atoms": ["O 0.32 0.18 0.79", "H -0.44 -0.26 -1.17", "N -1.30 -0.75 -0.99", "N 0.20 1.50 0.23", "N 1.40 -0.58 0.23", "B -2.41 0.02 -0.55", "B -1.19 -2.10 -0.55", "B 2.66 0.11 0.28", "B 1.42 2.24 0.28", "B -1.10 2.14 -0.03", "B 1.30 -2.02 -0.03", "N -2.34 1.45 -0.26", "N 0.08 -2.75 -0.26", "N 2.66 1.54 0.41"], "next_states_found": [{"higher_by_eV": {"HSE06": 1.25}, "net_spin_μB": 2, "structure": "One O lies 1.39 Å along the normal and 0.52 Å sideways from a site of B, with 1 N at 1.29 Å. From it, that site's other neighbours are 2 N at 2.71 and 2.73 Å. One H lies 0.56 Å along the normal and 0.56 Å sideways from a site of B, with 1 N at 1.01 Å. The sheet bends by 0.6 Å across the cell. The O and the H are 2.34 Å apart."}]}, {"charge": -1, "method": "HSE06", "net_spin_μB": 1, "structure": "One O lies 1.57 Å along the normal and 0.69 Å sideways from a site of B, with 1 N at 1.29 Å. From it, that site's other neighbours are 2 N at 2.83 Å. One H lies 0.27 Å along the normal and 0.50 Å sideways from a site of B, with 1 N at 1.05 Å. The sheet bends by 0.6 Å across the cell. The O and the H are 2.35 Å apart.", "largest_moments_μB": ["O 0.58", "N 0.24"], "Bader_charges_e": ["O -0.44", "H +0.52"], "one_electron_levels_in_the_gap_eV": {"HSE06": ["0.04: up, filled, 79% on N, 15% on B, 6% on O", "0.15: up, filled, 78% on N, 16% on B, 5% on O", "0.24: up, filled, 45% on O, 42% on N, 13% on B", "0.64: up, filled, 76% on N, 15% on B, 6% on O", "1.14: up, filled, 57% on N, 30% on O, 12% on B", "1.37: up, filled, 72% on N, 20% on B, 6% on O", "1.83: up, filled, 75% on N, 15% on B, 8% on H", "0.19: down, filled, 83% on N, 16% on B", "0.51: down, filled, 54% on N, 31% on O, 13% on B", "0.75: down, filled, 49% on N, 36% on O, 14% on B", "1.35: down, filled, 76% on N, 19% on B", "1.85: down, filled, 75% on N, 16% on B, 8% on H", "4.51: down, empty, 48% on O, 26% on N, 24% on B"], "r²SCAN+rVV10 with spin–orbit coupling": ["0.20 (×2): filled", "0.51: filled", "0.61: filled", "0.77: filled", "1.06: filled", "1.24: filled", "1.38: filled", "1.41: filled", "1.97 (×2): filled", "3.38: empty"]}, "charge_correction_eV": 0.93, "nearest_atoms": ["O 0.38 -0.40 1.82", "H -0.38 0.40 -0.26", "N -0.21 1.44 -0.24", "N 1.19 -0.89 0.94", "N -1.47 -0.83 -0.28", "B -1.46 2.10 -0.25", "B 1.00 2.08 0.07", "B -2.66 -0.12 -0.27", "B 2.32 -0.07 0.48", "B 1.03 -2.28 0.48", "B -1.47 -2.17 0.04", "N -2.70 1.36 -0.31", "N 2.26 1.36 0.30", "N -0.22 -2.94 0.31"]}, {"charge": -2, "method": "HSE06", "net_spin_μB": 0, "structure": "One O lies 1.61 Å along the normal and 0.55 Å sideways from a site of B, with 1 N at 1.35 Å. From it, that site's other neighbours are 2 N at 2.78 and 2.92 Å. One H lies 0.25 Å along the normal and 0.49 Å sideways from a site of B, with 1 N at 1.05 Å. The sheet bends by 0.7 Å across the cell. The O and the H are 2.29 Å apart.", "Bader_charges_e": ["O -0.75", "H +0.53"], "one_electron_levels_in_the_gap_eV": {"HSE06": ["0.09: filled, 81% on N, 17% on B", "0.13: filled, 82% on N, 18% on B", "0.32: filled, 82% on N, 17% on B", "0.44: filled, 80% on N, 19% on B", "0.67: filled, 80% on N, 18% on B", "1.22: filled, 79% on N, 16% on B", "1.94: filled, 77% on N, 20% on B", "2.66: filled, 75% on N, 15% on B, 8% on H", "3.59: filled, 79% on O, 11% on N, 9% on B", "4.46: filled, 57% on O, 21% on N, 20% on B"], "r²SCAN+rVV10 with spin–orbit coupling": ["0.12 (×2): filled", "0.16 (×2): filled", "0.34 (×2): filled", "0.46 (×2): filled", "0.69 (×2): filled", "1.23 (×2): filled", "1.91 (×2): filled", "2.75 (×2): filled", "3.78 (×2): filled", "4.39 (×2): filled"]}, "charge_correction_eV": 3.73, "nearest_atoms": ["O 0.30 -0.37 1.83", "H -0.30 0.37 -0.25", "N -0.16 1.41 -0.25", "N 1.24 -0.93 1.04", "N -1.44 -0.89 -0.46", "B -1.40 2.06 -0.29", "B 1.05 2.03 0.11", "B -2.61 -0.16 -0.37", "B 2.31 -0.14 0.52", "B 1.08 -2.24 0.49", "B -1.42 -2.19 -0.02", "N -2.66 1.33 -0.39", "N 2.29 1.32 0.37", "N -0.18 -2.95 0.30"]}], "lowest_neutral_shapes_of_the_search": [{"method": "r²SCAN+rVV10, roughly, in the small cell", "above_the_lowest_eV": 0.0, "net_spin_μB": 0, "structure": "One O lies 0.86 Å along the normal and 0.25 Å sideways from a site of B, with 2 N at 1.46 Å. From it, that site's other neighbours are 1 N at 2.57 Å. One H lies 0.88 Å along the normal and 0.66 Å sideways from a site of B, with 1 N at 1.01 Å. The sheet bends by 0.5 Å across the cell. The O and the H are 2.14 Å apart."}, {"method": "r²SCAN+rVV10, roughly, in the small cell", "above_the_lowest_eV": 0.71, "net_spin_μB": 0, "structure": "One O lies 0.91 Å along the normal and 0.63 Å sideways from a site of B, with 2 N at 1.46 Å. From it, that site's other neighbours are 1 N at 2.47 Å. One H lies 0.81 Å along the normal and 0.89 Å sideways from a site of B, with 1 N at 1.01 Å. The sheet bends by 0.6 Å across the cell. The O and the H are 1.52 Å apart."}, {"method": "r²SCAN+rVV10, roughly, in the small cell", "above_the_lowest_eV": 1.6, "net_spin_μB": 0, "structure": "One O lies 1.68 Å along the normal and 1.09 Å sideways from a site of B, with 1 N at 1.24 Å. From it, that site's other neighbours are 2 N at 3.09 Å. One H lies 0.30 Å along the normal and 0.54 Å sideways from a site of B, with 1 N at 1.02 Å. The sheet bends by 0.4 Å across the cell. The O and the H are 2.66 Å apart."}], "the_same_neutral_atoms_as_another_defect": {"lower_by_eV": {"HSE06": 0.87, "r²SCAN+rVV10": 0.99}, "method": "HSE06", "net_spin_μB": 0, "structure": "One N lies 1.52 Å along the normal and 0.73 Å sideways from a site of B, with 1 N at 1.29 Å. From it, that site's other neighbours are 1 N at 2.87 Å. One O lies 0.17 Å along the normal and 0.12 Å sideways from a site of N, with 2 B at 1.38 Å. One H lies 0.36 Å along the normal and 0.52 Å sideways from a site of B, with 1 N at 1.00 Å. The two sites are 1.44 Å apart. The sheet bends by 0.5 Å across the cell. The O and the H are 1.88 Å apart."}, "run_times": ["r²SCAN+rVV10 single point in our DFT code (50 atoms): 9 s on 4 vCPUs (AMD EPYC).", "r²SCAN+rVV10 rough relaxations of the search, up to eight in turn, in our DFT code, 19 runs (51 atoms): 22 to 1,603 s each on 4 vCPUs (AMD EPYC, Intel Xeon).", "relaxations with a learned potential, and not DFT (51 atoms): 12 s on one shared H100.", "relaxations with the learned potential PET-MAD, and not DFT (51 atoms): 145 s on 16 vCPUs (Intel Xeon).", "r²SCAN+rVV10 single point in our DFT code, 6 runs (162 to 163 atoms): 28 to 252 s each on 16 vCPUs (AMD EPYC, AMD EPYC 9755, Intel Xeon).", "r²SCAN+rVV10 relaxation in our DFT code, 8 runs (163 atoms): 84 to 1,909 s each on 16 vCPUs (AMD EPYC, Intel Xeon, Intel Xeon 6975P-C).", "HSE06 single point in our DFT code (162 atoms): 16 s on one H200.", "HSE06 relaxation in our DFT code, 6 runs (163 atoms): 264 to 1,220 s each on 16 vCPUs (AMD EPYC, AMD EPYC 9755, Intel Xeon).", "HSE06 relaxation in our DFT code, 5 runs (163 atoms): 13 to 22 s each on one H200.", "r²SCAN+rVV10 search for a lower electronic state in our DFT code, 5 runs (163 atoms): 195 to 936 s each on 16 vCPUs (AMD EPYC, Intel Xeon).", "HSE06 search for a lower electronic state in our DFT code (163 atoms): 66 s on one H200.", "HSE06 search for a lower electronic state in our DFT code, 4 runs (163 atoms): 738 to 2,488 s each on 16 vCPUs (AMD EPYC, AMD EPYC 9755, Intel Xeon).", "screened hybrid single point in our DFT code (162 atoms): 33 s on one H200.", "screened hybrid single point with a search for a lower electronic state in our DFT code, 4 runs (163 atoms): 438 to 4,637 s each on 32 vCPUs (AMD EPYC, Intel Xeon).", "rev-vdW-DF2 single point in our DFT code (162 atoms): 27 s on 16 vCPUs (AMD EPYC).", "rev-vdW-DF2 relaxation with a search for a lower electronic state in our DFT code, 4 runs (163 atoms): 94 to 906 s each on 16 vCPUs (AMD EPYC, AMD EPYC 9755, Intel Xeon).", "r²SCAN+rVV10 spin–orbit single point in our DFT code (162 atoms): 14 s on one H200.", "r²SCAN+rVV10 spin–orbit single point with a search for a lower electronic state in our DFT code, 4 runs (163 atoms): 159 to 534 s each on 32 vCPUs (AMD EPYC, Intel Xeon)."]}